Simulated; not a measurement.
{"formula": "Hf6InBi", "space_group": "Pm-3", "property": "magnetic ground state among collinear orders", "method": {"name": "r²SCAN", "program": "dft", "known_error": "On metals with no moment on V to Ni or in an f shell in our tests, it told rightly whether a magnet has a net moment or is an antiferromagnet in 4 of 7, gave moments to 7 of 18 that have no magnetic order, and made weak magnets' moments several times too large. Its competing phases and elements may have used any of our builds. Put on one zero, their energies agreed within 0.13 meV per atom in nine of ten, but about one magnetic run in fifty ended in another state."}, "notes": ["The moments are spins alone, and a site's is that within a sphere whose radius is about 0.4 of its atom's shortest bond.", "The values with spin–orbit coupling rest on a further run, with no atom moved and the spins started along c. All the others leave it out.", "The polarisation is averaged over about 0.1 eV.", "This is the lowest state found from seven collinear starts."], "caution": "Some of these results are doubtful; see the notes after them.", "values": {"magnetic_order": "ferromagnetic", "kind_of_order_is_decided_in_this_method": false, "net_moment_μB_per_formula_unit": 0.92, "magnetisation_T": 0.061, "site_moments_μB": {"Hf": 0.07}, "spin_polarisation_at_fermi_level_percent": 0, "with_spin_orbit": {"net_spin_moment_μB_per_formula_unit": 0.42}, "without_it_on_the_same_k_points": {"net_spin_moment_μB_per_formula_unit": 0.46}}, "structure": {"cell": {"a": 5.604}, "sites": [["Hf", "6f", 0.2472, 0, 0.5], ["In", "1a", 0, 0, 0], ["Bi", "1b", 0.5, 0.5, 0.5]], "relaxed_in": "r²SCAN", "starting_structure": "a calculated one from the Alexandria database"}, "ground_state": {"method": "r²SCAN", "program": "dft", "energy_above_hull_meV_per_atom": 68}, "notes_on_the_results": {"notes": ["Its moments are too faint for the states to be ranked, so the kind of order isn't decided.", "DFT often gives a metal weak moments that the real one lacks, so this one's may not be real.", "Its states at the Fermi level have no value with spin–orbit coupling, since the ground state and the further runs with it and without it don't all have the same net moment, which may or may not be the coupling's doing."]}}